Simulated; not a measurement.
{"formula": "Cs2Pd(N3)4", "space_group": "P2_1/c", "property": "point defect", "of": {"defect": "N vacancy", "site": ["N", "4e", 0.1585, 0.6794, 0.6265]}, "method": {"name": "r²SCAN supercell at one k-point, searched from several starting structures in PBEsol, corrected for its size, and set against HSE06's band edges", "program": "VASP 6.6.1, with our DFT code for the band edges and the permittivity, our DFT code for the search for higher spins, and pydefect 0.10.1 for the correction", "known_error": "Seven anion vacancies' levels were 0.6 eV from measured ones on average; formation energies were 0.5 eV off for Schottky and Frenkel pairs, nearly all in halides, and a like calculation of neutral oxygen vacancies was 0.8 eV off."}, "notes": ["Charges from +3 to −1 were calculated, in a supercell of 60 atoms whose images lie 10.2 Å apart. There, at one mean-value k-point, away from Γ, VASP relaxed ten defect structures with PBEsol, and then, with r²SCAN, the best at each charge that the defect held. A relaxation stops, often at its first step in the second functional, once it is predicted to gain under 4 meV more in the first or 8 meV in the second, and that gain is counted. One that runs out of steps may have up to 50 meV left. The size correction (after Kumagai and Oba) uses a static permittivity of 4.9 to 9.6 by axis. Of three sites it is on the one that is lowest at a charge of +1, by 0.00 and 0.03 eV in PBEsol. Its other charges were started only there, and on another site its levels may differ. Of the six sites that N has, only three were calculated.", "The remaining notes are on the crystal's structure and ground state.", "r²SCAN makes azides too stable beside N₂. So an azide can seem stable though the real one would release energy by giving off N₂.", "The gap in r²SCAN is typically 20 to 30% too narrow, by our tests."], "caution": "Some of these results are doubtful; see the notes after them.", "values": {"host_band_gap_eV": 3.0, "stable_charges": null, "transition_levels": [{"charges": "+1/0", "above_valence_band_eV": 1.56, "below_conduction_band_eV": 1.44}, {"charges": "0/-1", "above_valence_band_eV": null, "below_conduction_band_eV": null}], "formation_energy_with_fermi_level_at_valence_band_top_eV": {"+1": -2.55, "0": -1.0, "-1": null}, "formation_energy_with_fermi_level_in_mid_gap_eV": -1.05, "growth_for_these_energies": {"chemical_potentials_from_elements_at_0_K_eV": {"N": 0.0}, "in_equilibrium_with": ["the phases into which the crystal would decompose, in its place"]}, "unpaired_electrons": {"+1": 0, "0": 1, "-1": null}, "capture_of_a_carrier": {"charge_before": 0, "captures": "hole", "zero_phonon_line_eV": 1.56, "relaxation_energy_eV": null, "mean_phonon_energy_meV": null, "huang_rhys_factor": null, "classical_barrier_to_nonradiative_capture_eV": null, "emission_peak_if_radiative_eV": null, "emission_width_at_300_K_eV": null}}, "structure": {"cell": {"a": 7.158, "b": 7.331, "c": 11, "beta": 104.83}, "sites": [["Cs", "4e", 0.2901, 0.161, 0.3184], ["Pd", "2a", 0, 0, 0], ["N", "4e", 0.1336, 0.5731, 0.3649], ["N", "4e", 0.1585, 0.6794, 0.6265], ["N", "4e", 0.1928, 0.6685, 0.0993], ["N", "4e", 0.2343, 0.5198, 0.0825], ["N", "4e", 0.2935, 0.6348, 0.3887], ["N", "4e", 0.4471, 0.6945, 0.4025]], "relaxed_in": "r²SCAN", "starting_structure": "a calculated one from the Open Quantum Materials Database"}, "ground_state": {"method": "r²SCAN", "program": "our DFT code", "energy_above_hull_meV_per_atom": 285, "magnetic_order": "none"}, "notes_on_the_results": {"notes": ["Its formation energy is below zero at every Fermi level, so either the crystal takes up this defect in bulk, or a competing phase that would limit it isn't listed.", "Aligned by the mean electrostatic potential, HSE06's valence-band top lies 0.60 eV below r²SCAN's, and its conduction-band bottom 0.50 eV above r²SCAN's, whose gap is 1.91 eV with the supercell's settings. Unless it is said below, a deep level stays put while those edges move, so its depth changes by that edge's shift.", "At a charge of +1, its nearest N (at first 1.20 Å away) moves about 0.45 Å inwards. At a charge of 0, with one unpaired electron and 61% of the atoms' spin on one Pd, its nearest N (at first 1.20 Å away) moves about 0.4 Å inwards. At a charge of −1, one N atom nearby moves 1.0 Å, to lie between two empty sites, and then has 1 N at 1.15 Å, while one other N atom moves 0.9 Å towards the site.", "By these energies the crystal can't form from N₂ at 1000 K and 1 bar (−1.03 eV for N), so, of the growths that its competing phases allow, the one that needs the least of that gas is taken, whether or not it is the best. These energies put the crystal 278 meV per atom above its competing phases of other formulas, so it is taken as level with them, which narrows the chemical potentials' range or fixes them.", "Where a closed shell's last filled and first empty orbitals lay close in energy and were at least partly localised, our DFT code relaxed it in r²SCAN both without spin and as a triplet. For the charge of −1, where they lay 0.07 eV apart, the triplet lies 0.21 eV higher than the closed shell once the spread carriers have moved with the band edges (0.29 eV lower before). So the spin at −1 is unsure in r²SCAN. No state with opposed spins and no net moment was sought.", "For the charge of −1 the higher spin is passed over only for how its spread carriers are counted. With the true, wider gap the defect might hold them otherwise than in r²SCAN, and that spin might then be the lower. So the energy at a charge of −1 turns on that, and isn't settled. That leaves the list of stable charges and the level (0/−1) unsettled.", "At a charge of 0 the defect can capture a hole from the valence-band top, which frees 1.56 eV. The energy that the atoms then give to phonons is uncertain, since before they move the captured carrier may lie partly in a band, so it isn't given, and nor is what follows from it. Any error in HSE06's gap passes into these energies. The hole is taken from its band's edge, though by this method it first traps itself in this crystal, by 0.52 eV, which would lower the zero-phonon line by as much.", "These numbers aren't settled, and are only for information. The charges that came out stable are +1, 0 and −1. With the Fermi level at the valence-band top, the formation energy came out at 1.70 eV at a charge of −1. Counted from the valence-band top, the runs put the level (0/−1) at 2.69 eV.", "With the Fermi level less than 2.55 eV above the valence-band top its energy is below zero, so it would form until it had pushed the Fermi level back. No growth is in equilibrium with so unstable a crystal. Its own atoms' chemical potentials are on average 0.28 eV higher than those that are used, and one element's may be many times that, which would shift the formation energies, but not the levels.", "By this method, the last electron at a charge of −1 is bound hardly more deeply, if at all, than one that traps itself in the perfect crystal, which gains 0.74 eV with its self-interaction avoided. So it may belong or pass to the host, and that charge may not be stable. Only the nearest neighbours are listed, so longer bonds may be left out. In such a compound of Pd, HSE06's gap may be too wide as well as too narrow, and the levels' depths err with it. The edges' error also passes into the formation energies of charged states, and of those with a shallow or localised carrier."]}, "run_times": {"this_property": ["Our DFT code, r²SCAN single point (30 atoms, 24 k-points): 10 s on 4 vCPUs (AMD EPYC).", "Our DFT code, HSE06 single point with band energies (30 atoms, 24 k-points, bands at 2 k-points): 3.3 min on 32 vCPUs (Intel Xeon).", "Our DFT code, r²SCAN single point with band energies (30 atoms, 36 k-points, bands at 4 k-points): 7 s on 16 vCPUs (Intel Xeon).", "Our DFT code, r²SCAN DFPT Γ-point phonons, permittivity and Born charges with their ground state (30 atoms, 24 k-points, further k-points of its own for the field's response): 2.8 min on 16 vCPUs (Intel Xeon).", "pydefect, finite-size charge corrections, 12 runs: 2 to 3 s each on 4 vCPUs (AMD EPYC), summing to 30 s.", "Our DFT code, r²SCAN relaxation of a supercell's atoms, to compare its spins, 2 runs (59 atoms, 1 k-point): 41 s (4 steps) and 4.2 min (spin-polarised, 12 steps) on 4 vCPUs (AMD EPYC).", "Its runs, timed or not, include those on the perfect crystal, and any on an element, but not those behind its hull of competing phases."]}}